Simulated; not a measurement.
{"formula": "CsYMnSe3", "space_group": "Cmcm", "property": "magnetocrystalline anisotropy and orbital moments", "method": {"name": "r²SCAN with spin–orbit coupling, in the projected form, by second variation", "program": "dft", "known_error": "On insulators with first-row d³ or high-spin d⁵ ions in our tests, it missed the measured anisotropy by up to 0.35 meV per magnetic atom. On eight of those in the DFT code, second variation missed by up to 0.13 meV, which was half of that crystal's measured value, and gave the wrong sign for one with a tiny anisotropy. r²SCAN has no unique form for spins that can tilt. On 60 random magnets with small cells, in the DFT code but with older PAW data and coarser k-meshes, the spin–orbit part in its multicollinear form, which we trust less, differed from the projected form's by a median of 21%, and had the other sign for 6. In the projected form, second variation came within 10% of self-consistent runs for 56 of the 58 of those that had both."}, "notes": ["In the calculated order, spins are opposed in all of the Mn–Mn pairs at 4.17 Å and in none at 5.65 Å. The real crystal's pattern can be another.", "The anisotropy is for 0 K, and includes the dipolar energy. We haven't tested the orbital moments against measurements.", "The remaining notes are on the crystal's structure and ground state.", "Without a U, the gap in r²SCAN+rVV10 of a compound with moments on an open d shell can be several times too narrow.", "r²SCAN+rVV10 can choose the wrong magnetic order, or give one to a crystal that really has none."], "caution": "Some of these results are doubtful; see the notes after them.", "structure": {"cell": {"a": 4.17, "b": 15.766, "c": 11.017}, "sites": [["Cs", "4c", 0, 0.2601, 0.25], ["Y", "4a", 0, 0, 0], ["Mn", "4c", 0, 0.5404, 0.25], ["Se", "4c", 0, 0.9468, 0.25], ["Se", "8f", 0, 0.3804, 0.5553]], "relaxed_in": "r²SCAN+rVV10", "starting_structure": "a calculated one from the Materials Project"}, "values": {"anisotropy_constant_MJ_per_m3": 0.13, "anisotropy_energy_meV_per_magnetic_atom": 0.14, "easy_axis": "[0.04 1 0]", "hard_axis": "c", "direction_is_clear_of_the_known_error": false, "orbital_moments_μB": {"spins along [0.04 1 0]": {"Mn": 0.02}, "spins along [1 0 0]": {"Mn": 0.018}}}, "ground_state": {"method": "r²SCAN+rVV10", "program": "dft", "energy_above_hull_meV_per_atom": 0, "magnetic_order": "antiferromagnetic"}, "notes_on_the_results": {"notes": ["Spin–orbit coupling is added to the collinear state by second variation. In r²SCAN the spin moments within atomic spheres are Mn ±4.14 μB. Without spin–orbit coupling, and on a rough k-mesh, the gap is about 2.2 eV.", "The easiest direction comes out as [0.04 1 0]. Spins along [1 0 0] cost 0.142 meV per magnetic atom more, and along c, the hardest, 0.303. The barrier between the first two is K = 0.126 MJ/m³. In our tests on insulators semilocal functionals have missed by as much as this K, so which direction is easiest is in some doubt. The order has less symmetry than the crystal, and this is for the domain whose spins are reversed by the shortest step along [1 −1 0] and kept by that along [110].", "In meV per magnetic atom, the energy along [1 0 0] less that along [0.04 1 0] is made of +0.095 from spin–orbit coupling in second variation and +0.046 from the dipolar fields between the atoms (without a sample's shape). Half the change in each element's spin–orbit energy is Cs +0.001, Y +0.002, Mn +0.037, Se +0.054. That splits what two elements cause together equally between them, and would add up to the first part if second order were exact.", "Orbital moments are means over a site's atoms, projected on orthogonalised (Löwdin) atomic orbitals, in second variation, and positive where parallel to the atom's spin.", "The dipolar part is summed over the spin density of the run without spin–orbit coupling. It leaves out each atom's field on itself, taking an atom to be all the points that lie nearest to it. With touching spheres as the atoms, it would be +0.048 meV per magnetic atom, in place of +0.046.", "In its projected form, r²SCAN sees the spin density only along the direction that is being tested, so a tilt of the spins away from that direction has no exchange field.", "The finest k-mesh has 96 points, with a smearing of 0.05 eV. The directions are compared by their free energies at that smearing. The PAW data and the cutoff, of 528 eV, are the defaults of the DFT code."]}, "run_times": {"this_property": ["r²SCAN single point (24 atoms, 12 k-points, spin-polarised): 26 s on 8 vCPUs (Intel Xeon).", "NumPy and SciPy, dipolar sum over the spin density: 24 s on 8 vCPUs (Intel Xeon).", "r²SCAN single point with force-theorem magnetic anisotropy, continued from the converged state, 2 runs (24 atoms, 12 k-points, spin-polarised): 1.8 min and 6.3 min (96-point k-mesh for the non-self-consistent bands) on 8 vCPUs (Intel Xeon).", "Together these used 71 vCPU-minutes."]}}